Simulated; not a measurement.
{"formula": "CaAg2SnSe4", "space_group": "Imma", "property": "plasma frequency and Fermi velocity", "method": {"name": "r²SCAN", "program": "The DFT code and BoltzTraP2 26.3.1", "known_error": "In our tests on 28 metals, its plasma frequencies missed the measured ones by 13% in the median and were mostly too high, most of all in the magnets Fe and FeSn, at 1.7 and 2.6 times the measured."}, "notes": ["BoltzTraP2 interpolated the bands from 4913 irreducible k-points. The sums over the Fermi surface are at 300 K, without spin–orbit coupling. The plasma frequency is Drude's, unscreened. All electrons are taken to have one mean free path λ, which isn't calculated. Correlations that make electrons heavier are left out."], "structure": {"cell": {"a": 7.923, "b": 8.134, "c": 11.622}, "sites": [["Ag", "4a", 0, 0, 0], ["Ag", "4c", 0.25, 0.25, 0.25], ["Ca", "4b", 0, 0, 0.5], ["Sn", "4d", 0.25, 0.25, 0.75], ["Se", "8h", 0, 0.0028, 0.7505], ["Se", "8i", 0.2389, 0.25, 0.9876]], "relaxed_in": "r²SCAN", "starting_structure": "a calculated one from the Alexandria database"}, "values": {"plasma_frequency_eV": 2.26, "rms_fermi_velocity_1e5_m_per_s": 3.33, "resistivity_times_mean_free_path_1e-16_ohm_m2": 38.3, "lowest_plasma_frequency_eV": 1.94, "highest_plasma_frequency_eV": 2.5, "resistivity_times_mean_free_path_along_best_axis_1e-16_ohm_m2": 28.8, "resistivity_times_mean_free_path_along_worst_axis_1e-16_ohm_m2": 70.9}, "ground_state": {"method": "r²SCAN", "program": "dft", "energy_above_hull_meV_per_atom": 86, "magnetic_order": "none"}, "notes_on_the_results": {"notes": ["The plasma frequency is 2.50 eV along a, 2.29 along b and 1.94 along c, with a root mean square of 2.26. On their own k-mesh, these sums have 0.41 states per eV and atom at the Fermi level.", "The resistivity times λ is 28.8 × 10⁻¹⁶ Ω m² along a, 33.8 along b and 70.9 along c, with a harmonic mean of 38.3."]}, "run_times": {"this_property": ["r²SCAN single point with band energies, 17 runs (16 atoms, 5×5×5 k-mesh): from 18 s (bands at 38 k-points) to 3.0 min (bands at 818 k-points) on 16 vCPUs (Intel Xeon), summing to 25 min.", "BoltzTraP2, band interpolation and Boltzmann transport, 5 runs (16 atoms, 7 bands): from 5 s (102 irreducible k-points) to 18 s (1,728 irreducible k-points) on 4 vCPUs (Intel Xeon), summing to 42 s.", "BoltzTraP2, band interpolation and Boltzmann transport (16 atoms, 7 bands, 4,913 irreducible k-points): 80 s on 32 vCPUs (AMD EPYC).", "Together these used 7.5 vCPU-hours."]}}